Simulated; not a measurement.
{"material": "amorphous Ga₀.₆Be₀.₄O₀.₇₉N₀.₃₄ on GaN", "family": "amorphous insulators on GaN and silicon carbide", "design": {"channel": "GaN", "host": "Ga", "guest": "Be", "share": 0.4, "nitrogen": 0.3}, "what": "one periodic stack of amorphous Ga₀.₆Be₀.₄O₀.₇₉N₀.₃₄ and GaN(0001), with two interfaces", "formula": "Be28Ga162H18N146O61", "method": "Quenched from the melt with the learned potential PET-MAD, and partly relaxed in r²SCAN with the channel's inner planes held. The barriers use this stack's line-up, HSE06 edges for the channel, and dielectric-dependent PBE0 edges for the vibrating glass. The channel is two mirrored halves, whose backs are capped with hydrogen and face each other across a gap.", "check_against_measurements": {"summary": "Barriers for holes were compared with 18 photoemission values from three groups, mostly of simple oxides on GaN. A change of insulator within one group's values was 0.63 eV off, against 1.03 eV for predicting no change, but among the metal oxides alone it was hardly better than predicting no change. Barriers for electrons failed the same check (1.6 eV off, no better than no change), and oxynitrides, the interface's own dipole and the other properties are unchecked.", "properties": {"barrier for holes": {"bar": "missed, with an error in a change of 0.63 eV, where 0.5 was allowed and predicting no change gives 1.03", "least_change_taken_as_resolved": "0.65 eV"}}, "failed": {"barrier for electrons": "an error in a change of 1.63 eV, against a bar of 0.50 and 1.60 for predicting no change"}}, "known_limit": "Against 12 measured cases on GaN and SiC, ten of this method's conduction edges were within about 0.8 eV, as often high as low. MgO's was about 3 eV too low, and that of an oxide of Al and Ti 1.5 eV too high. So a change in the barrier for electrons between insulators was no better than predicting none.", "caveats": ["By our own rule, a cell is partly crystallised if its cations' strongest Bragg peak is over half a perfect crystal's. Glassy ones have 0.15 to 0.4 of it, and some lie between.", "The hybrid's gaps of these glasses can miss those of real films by about 2 eV either way. Silica's is 9.9 eV against a measured 8.9 (Afanas'ev and Stesmans, 2000), and MgO's barriers on GaN are 2.3 eV for holes and 0.1 for electrons, against a measured 1.2 and 2.8 (Supardan and colleagues, 2019)."], "against_photoemission": "This very pair wasn't compared. In the check's Ga₂O₃ on GaN, the insulator's conduction edge over the channel's valence edge is 0.38 eV below one group's measured value, and the barrier for holes is within 0.1 eV of one group's measured value. Nitrogen moves the valence edge, and this design may miss by another amount.", "quench_ps": 13.8, "partly_crystallised": false, "strongest_bragg_peak_of_the_cations": 0.177, "barriers_ev": {"electrons": 1.547, "holes": -0.267}, "r2scan_gap_at_one_k_point_ev": 0.252, "largest_force_left_ev_angstrom": 0.036, "structure_from_learned_potential": {"lattice_angstrom": [[9.567, 5.524, 0.0], [-9.567, 5.524, 0.0], [0.0, 0.0, 48.117]], "sites_fractional": [["Ga", 0.9981, 0.501, 0.5811], ["Ga", 0.1633, 0.8348, 0.5822], ["Ga", 0.9995, 0.007, 0.5805], ["Ga", 0.1724, 0.3421, 0.5828], ["Ga", 0.3308, 0.6667, 0.5812], ["Ga", 0.333, 0.1686, 0.5813], ["Ga", 0.4991, 0.5043, 0.5823], ["Ga", 0.6687, 0.8351, 0.5825], ["Ga", 0.4969, 0.0019, 0.5822], ["Ga", 0.6627, 0.335, 0.5827], ["Ga", 0.8355, 0.6697, 0.5818], ["Ga", 0.8283, 0.1659, 0.5828], ["N", 0.1644, 0.6688, 0.5688], ["N", 0.3306, 0.0009, 0.5692], ["N", 0.1689, 0.1726, 0.5693], ["N", 0.3347, 0.504, 0.5681], ["N", 0.5007, 0.8358, 0.5707], ["N", 0.4978, 0.3354, 0.5694], ["N", 0.6687, 0.6692, 0.5694], ["N", 0.8307, 0.0026, 0.5689], ["N", 0.6642, 0.1689, 0.5696], ["N", 0.8306, 0.5006, 0.5694], ["N", 0.9985, 0.838, 0.5694], ["N", 0.9989, 0.3323, 0.5709], ["Ga", 0.1666, 0.6671, 0.5285], ["Ga", 0.3329, 0.0, 0.5286], ["Ga", 0.1674, 0.1679, 0.5286], ["Ga", 0.3336, 0.5002, 0.5283], ["Ga", 0.5004, 0.8337, 0.5292], ["Ga", 0.5, 0.3338, 0.5288], ["Ga", 0.6669, 0.6668, 0.5288], ["Ga", 0.8326, 0.0002, 0.5285], ["Ga", 0.6665, 0.1672, 0.5289], ["Ga", 0.8326, 0.4999, 0.5287], ["Ga", 0.9999, 0.8337, 0.5286], ["Ga", 0.0, 0.3327, 0.5292], ["N", 0.0, 0.5, 0.5158], ["N", 0.1667, 0.8333, 0.5158], ["N", 0.0, 0.0, 0.5158], ["N", 0.1667, 0.3333, 0.5158], ["N", 0.3333, 0.6667, 0.5158], ["N", 0.3333, 0.1667, 0.5158], ["N", 0.5, 0.5, 0.5158], ["N", 0.6667, 0.8333, 0.5158], ["N", 0.5, 0.0, 0.5158], ["N", 0.6667, 0.3333, 0.5158], ["N", 0.8333, 0.6667, 0.5158], ["N", 0.8333, 0.1667, 0.5158], ["Ga", 0.0, 0.5, 0.4752], ["Ga", 0.1667, 0.8333, 0.4752], ["Ga", 0.0, 0.0, 0.4752], ["Ga", 0.1667, 0.3333, 0.4752], ["Ga", 0.3333, 0.6667, 0.4752], ["Ga", 0.3333, 0.1667, 0.4752], ["Ga", 0.5, 0.5, 0.4752], ["Ga", 0.6667, 0.8333, 0.4752], ["Ga", 0.5, 0.0, 0.4752], ["Ga", 0.6667, 0.3333, 0.4752], ["Ga", 0.8333, 0.6667, 0.4752], ["Ga", 0.8333, 0.1667, 0.4752], ["N", 0.1667, 0.6667, 0.4619], ["N", 0.3333, 1.0, 0.4619], ["N", 0.1667, 0.1667, 0.4619], ["N", 0.3333, 0.5, 0.4619], ["N", 0.5, 0.8333, 0.4619], ["N", 0.5, 0.3333, 0.4619], ["N", 0.6667, 0.6667, 0.4619], ["N", 0.8333, 1.0, 0.4619], ["N", 0.6667, 0.1667, 0.4619], ["N", 0.8333, 0.5, 0.4619], ["N", 0.0, 0.8333, 0.4619], ["N", 1.0, 0.3333, 0.4619], ["Ga", 0.1667, 0.6667, 0.4212], ["Ga", 0.3333, 1.0, 0.4212], ["Ga", 0.1667, 0.1667, 0.4212], ["Ga", 0.3333, 0.5, 0.4212], ["Ga", 0.5, 0.8333, 0.4212], ["Ga", 0.5, 0.3333, 0.4212], ["Ga", 0.6667, 0.6667, 0.4212], ["Ga", 0.8333, 1.0, 0.4212], ["Ga", 0.6667, 0.1667, 0.4212], ["Ga", 0.8333, 0.5, 0.4212], ["Ga", 0.0, 0.8333, 0.4212], ["Ga", 1.0, 0.3333, 0.4212], ["N", 0.0, 0.5, 0.4079], ["N", 0.1667, 0.8333, 0.4079], ["N", 0.0, 0.0, 0.4079], ["N", 0.1667, 0.3333, 0.4079], ["N", 0.3333, 0.6667, 0.4079], ["N", 0.3333, 0.1667, 0.4079], ["N", 0.5, 0.5, 0.4079], ["N", 0.6667, 0.8333, 0.4079], ["N", 0.5, 0.0, 0.4079], ["N", 0.6667, 0.3333, 0.4079], ["N", 0.8333, 0.6667, 0.4079], ["N", 0.8333, 0.1667, 0.4079], ["Ga", 0.0, 0.5, 0.3672], ["Ga", 0.1667, 0.8333, 0.3672], ["Ga", 0.0, 0.0, 0.3672], ["Ga", 0.1667, 0.3333, 0.3672], ["Ga", 0.3333, 0.6667, 0.3672], ["Ga", 0.3333, 0.1667, 0.3672], ["Ga", 0.5, 0.5, 0.3672], ["Ga", 0.6667, 0.8333, 0.3672], ["Ga", 0.5, 0.0, 0.3672], ["Ga", 0.6667, 0.3333, 0.3672], ["Ga", 0.8333, 0.6667, 0.3672], ["Ga", 0.8333, 0.1667, 0.3672], ["N", 0.1667, 0.6667, 0.3539], ["N", 0.3333, 1.0, 0.3539], ["N", 0.1667, 0.1667, 0.3539], ["N", 0.3333, 0.5, 0.3539], ["N", 0.5, 0.8333, 0.3539], ["N", 0.5, 0.3333, 0.3539], ["N", 0.6667, 0.6667, 0.3539], ["N", 0.8333, 1.0, 0.3539], ["N", 0.6667, 0.1667, 0.3539], ["N", 0.8333, 0.5, 0.3539], ["N", 0.0, 0.8333, 0.3539], ["N", 1.0, 0.3333, 0.3539], ["H", 0.3333, 1.0, 0.3327], ["H", 0.1667, 0.1667, 0.3327], ["H", 0.3333, 0.5, 0.3327], ["H", 0.5, 0.8333, 0.3327], ["H", 0.6667, 0.6667, 0.3327], ["H", 0.6667, 0.1667, 0.3327], ["H", 0.8333, 0.5, 0.3327], ["H", 0.0, 0.8333, 0.3327], ["H", 1.0, 0.3333, 0.3327], ["Ga", 0.004, 0.4989, 0.0062], ["Ga", 0.1706, 0.8361, 0.0019], ["Ga", 0.0051, 0.001, 0.9996], ["Ga", 0.1766, 0.3375, 0.0004], ["Ga", 0.3422, 0.6653, 0.9962], ["Ga", 0.3373, 0.1663, 0.0], ["Ga", 0.5136, 0.5055, 0.9993], ["Ga", 0.677, 0.8382, 0.0017], ["Ga", 0.5012, 0.9949, 0.0014], ["Ga", 0.6668, 0.3228, 0.9985], ["Ga", 0.8376, 0.6656, 0.9985], ["Ga", 0.8337, 0.161, 0.996], ["N", 0.1738, 0.6664, 0.0118], ["N", 0.3372, 0.0009, 0.0148], ["N", 0.1717, 0.1681, 0.0129], ["N", 0.3412, 0.5021, 0.0129], ["N", 0.5029, 0.83, 0.0134], ["N", 0.5058, 0.3335, 0.0122], ["N", 0.6772, 0.6707, 0.0142], ["N", 0.8425, 0.0048, 0.0131], ["N", 0.672, 0.1615, 0.0134], ["N", 0.8335, 0.4945, 0.012], ["N", 0.9996, 0.8321, 0.0135], ["N", 0.0029, 0.3301, 0.012], ["Ga", 0.17, 0.6683, 0.0542], ["Ga", 0.3345, 0.001, 0.0547], ["Ga", 0.1675, 0.1665, 0.0539], ["Ga", 0.3351, 0.5012, 0.0535], ["Ga", 0.5, 0.8325, 0.0539], ["Ga", 0.5006, 0.3336, 0.0534], ["Ga", 0.6679, 0.6671, 0.0541], ["Ga", 0.8347, 0.0011, 0.0538], ["Ga", 0.6679, 0.1659, 0.0536], ["Ga", 0.8312, 0.4993, 0.0541], ["Ga", 0.9987, 0.8331, 0.0539], ["Ga", 0.9996, 0.3303, 0.0541], ["N", 0.0, 0.5, 0.0673], ["N", 0.1667, 0.8333, 0.0673], ["N", 0.0, 0.0, 0.0673], ["N", 0.1667, 0.3333, 0.0673], ["N", 0.3333, 0.6667, 0.0673], ["N", 0.3333, 0.1667, 0.0673], ["N", 0.5, 0.5, 0.0673], ["N", 0.6667, 0.8333, 0.0673], ["N", 0.5, 0.0, 0.0673], ["N", 0.6667, 0.3333, 0.0673], ["N", 0.8333, 0.6667, 0.0673], ["N", 0.8333, 0.1667, 0.0673], ["Ga", 0.0, 0.5, 0.108], ["Ga", 0.1667, 0.8333, 0.108], ["Ga", 0.0, 0.0, 0.108], ["Ga", 0.1667, 0.3333, 0.108], ["Ga", 0.3333, 0.6667, 0.108], ["Ga", 0.3333, 0.1667, 0.108], ["Ga", 0.5, 0.5, 0.108], ["Ga", 0.6667, 0.8333, 0.108], ["Ga", 0.5, 0.0, 0.108], ["Ga", 0.6667, 0.3333, 0.108], ["Ga", 0.8333, 0.6667, 0.108], ["Ga", 0.8333, 0.1667, 0.108], ["N", 0.1667, 0.6667, 0.1213], ["N", 0.3333, 1.0, 0.1213], ["N", 0.1667, 0.1667, 0.1213], ["N", 0.3333, 0.5, 0.1213], ["N", 0.5, 0.8333, 0.1213], ["N", 0.5, 0.3333, 0.1213], ["N", 0.6667, 0.6667, 0.1213], ["N", 0.8333, 1.0, 0.1213], ["N", 0.6667, 0.1667, 0.1213], ["N", 0.8333, 0.5, 0.1213], ["N", 0.0, 0.8333, 0.1213], ["N", 1.0, 0.3333, 0.1213], ["Ga", 0.1667, 0.6667, 0.1619], ["Ga", 0.3333, 1.0, 0.1619], ["Ga", 0.1667, 0.1667, 0.1619], ["Ga", 0.3333, 0.5, 0.1619], ["Ga", 0.5, 0.8333, 0.1619], ["Ga", 0.5, 0.3333, 0.1619], ["Ga", 0.6667, 0.6667, 0.1619], ["Ga", 0.8333, 1.0, 0.1619], ["Ga", 0.6667, 0.1667, 0.1619], ["Ga", 0.8333, 0.5, 0.1619], ["Ga", 0.0, 0.8333, 0.1619], ["Ga", 1.0, 0.3333, 0.1619], ["N", 0.0, 0.5, 0.1752], ["N", 0.1667, 0.8333, 0.1752], ["N", 0.0, 0.0, 0.1752], ["N", 0.1667, 0.3333, 0.1752], ["N", 0.3333, 0.6667, 0.1752], ["N", 0.3333, 0.1667, 0.1752], ["N", 0.5, 0.5, 0.1752], ["N", 0.6667, 0.8333, 0.1752], ["N", 0.5, 0.0, 0.1752], ["N", 0.6667, 0.3333, 0.1752], ["N", 0.8333, 0.6667, 0.1752], ["N", 0.8333, 0.1667, 0.1752], ["Ga", 0.0, 0.5, 0.2159], ["Ga", 0.1667, 0.8333, 0.2159], ["Ga", 0.0, 0.0, 0.2159], ["Ga", 0.1667, 0.3333, 0.2159], ["Ga", 0.3333, 0.6667, 0.2159], ["Ga", 0.3333, 0.1667, 0.2159], ["Ga", 0.5, 0.5, 0.2159], ["Ga", 0.6667, 0.8333, 0.2159], ["Ga", 0.5, 0.0, 0.2159], ["Ga", 0.6667, 0.3333, 0.2159], ["Ga", 0.8333, 0.6667, 0.2159], ["Ga", 0.8333, 0.1667, 0.2159], ["N", 0.1667, 0.6667, 0.2292], ["N", 0.3333, 1.0, 0.2292], ["N", 0.1667, 0.1667, 0.2292], ["N", 0.3333, 0.5, 0.2292], ["N", 0.5, 0.8333, 0.2292], ["N", 0.5, 0.3333, 0.2292], ["N", 0.6667, 0.6667, 0.2292], ["N", 0.8333, 1.0, 0.2292], ["N", 0.6667, 0.1667, 0.2292], ["N", 0.8333, 0.5, 0.2292], ["N", 0.0, 0.8333, 0.2292], ["N", 1.0, 0.3333, 0.2292], ["H", 0.3333, 1.0, 0.2504], ["H", 0.1667, 0.1667, 0.2504], ["H", 0.3333, 0.5, 0.2504], ["H", 0.5, 0.8333, 0.2504], ["H", 0.6667, 0.6667, 0.2504], ["H", 0.6667, 0.1667, 0.2504], ["H", 0.8333, 0.5, 0.2504], ["H", 0.0, 0.8333, 0.2504], ["H", 1.0, 0.3333, 0.2504], ["O", 0.1051, 0.9348, 0.922], ["Ga", 0.6718, 0.6646, 0.6366], ["Ga", 0.6389, 0.1914, 0.8037], ["O", 0.6407, 0.2554, 0.766], ["Ga", 0.7677, 0.4195, 0.8449], ["Be", 0.8642, 0.5749, 0.9345], ["O", 0.3286, 0.1694, 0.6226], ["O", 0.1589, 0.1544, 0.6714], ["O", 0.0174, 0.643, 0.9272], ["Ga", 0.975, 0.5265, 0.7034], ["N", 0.3125, 0.5646, 0.7692], ["Ga", 0.0586, 0.3123, 0.8847], ["O", 0.5049, 0.9976, 0.8727], ["N", 0.0041, 0.8497, 0.6691], ["O", 0.5011, 0.1501, 0.7198], ["Be", 0.3424, 0.5216, 0.6345], ["N", 0.6679, 0.6428, 0.6755], ["Be", 0.6903, 0.62, 0.9455], ["Be", 0.2958, 0.2441, 0.6868], ["Ga", 0.0223, 0.2027, 0.9449], ["N", 0.1569, 0.8306, 0.6218], ["Be", 0.5206, 0.0932, 0.7501], ["N", 0.9122, 0.0555, 0.8122], ["N", 0.4011, 0.4284, 0.9084], ["Ga", 0.3621, 0.478, 0.9438], ["O", 0.3282, 0.66, 0.8787], ["Be", 0.1821, 0.0078, 0.9536], ["O", 0.4065, 0.5379, 0.8202], ["O", 0.6279, 0.1527, 0.6747], ["O", 0.3622, 0.5648, 0.6662], ["Be", 0.9971, 0.9818, 0.9286], ["Be", 0.0904, 0.9053, 0.7856], ["Ga", 0.3047, 0.6274, 0.806], ["O", 0.5684, 0.9885, 0.7379], ["O", 0.5948, 0.0046, 0.7919], ["O", 0.2701, 0.8518, 0.7207], ["Be", 0.2421, 0.874, 0.7514], ["Be", 0.007, 0.0103, 0.6849], ["N", 0.3192, 0.1227, 0.8805], ["O", 0.2173, 0.2817, 0.8085], ["O", 0.0388, 0.4592, 0.8912], ["O", 0.8223, 0.6368, 0.9605], ["O", 0.8415, 0.3508, 0.7195], ["Ga", 0.421, 0.8398, 0.9382], ["Be", 0.5996, 0.0359, 0.8999], ["Ga", 0.1638, 0.6656, 0.6339], ["N", 0.304, 0.7865, 0.8213], ["O", 0.594, 0.4012, 0.7166], ["N", 0.6564, 0.3348, 0.623], ["Be", 0.5416, 0.6991, 0.9588], ["O", 0.8933, 0.1527, 0.8712], ["Ga", 0.2762, 0.6305, 0.6907], ["O", 0.322, 0.9741, 0.6752], ["O", 0.5966, 0.9232, 0.9194], ["N", 0.3808, 0.6699, 0.9565], ["O", 0.3678, 0.9941, 0.7667], ["O", 0.6772, 0.8401, 0.9627], ["N", 0.8302, 0.5429, 0.7635], ["Ga", 0.1646, 0.1868, 0.6354], ["Be", 0.9198, 0.0405, 0.888], ["O", 0.4846, 0.5772, 0.7147], ["O", 0.1389, 0.264, 0.7529], ["Ga", 0.6889, 0.3103, 0.6969], ["O", 0.2114, 0.3585, 0.6212], ["Ga", 0.2691, 0.2455, 0.8952], ["Ga", 0.3165, 0.988, 0.6385], ["N", 0.7628, 0.7352, 0.8076], ["Be", 0.4783, 0.1346, 0.9578], ["O", 0.3005, 0.6336, 0.6189], ["N", 0.8354, 0.1499, 0.9556], ["N", 0.5133, 0.4807, 0.7683], ["O", 0.9932, 0.5148, 0.6199], ["Ga", 0.1422, 0.438, 0.7513], ["Ga", 0.4541, 0.9685, 0.7054], ["O", 0.098, 0.7969, 0.7662], ["Ga", 0.8413, 0.376, 0.7575], ["O", 0.8759, 0.8966, 0.8692], ["O", 0.1736, 0.7909, 0.8687], ["Ga", 0.1478, 0.6416, 0.9007], ["Be", 0.7534, 0.7887, 0.7752], ["Be", 0.9811, 0.9425, 0.7446], ["O", 0.6353, 0.2562, 0.9617], ["Ga", 0.2394, 0.9494, 0.8958], ["O", 0.3041, 0.2307, 0.7179], ["Ga", 0.6026, 0.5907, 0.8282], ["N", 0.2717, 0.8233, 0.9175], ["O", 0.185, 0.3509, 0.961], ["Be", 0.7318, 0.9577, 0.9388], ["Ga", 0.6146, 0.4976, 0.8944], ["O", 0.0038, 0.0468, 0.6184], ["O", 0.861, 0.7986, 0.7528], ["O", 0.2269, 0.3585, 0.8641], ["O", 0.8471, 0.9455, 0.9169], ["Ga", 0.8356, 0.0063, 0.6389], ["Ga", 0.4784, 0.1684, 0.8591], ["Be", 0.6023, 0.9319, 0.764], ["Ga", 0.4006, 0.5421, 0.8777], ["N", 0.8067, 0.2838, 0.8248], ["N", 0.8246, 0.4854, 0.6755], ["O", 0.6637, 0.4583, 0.818], ["Ga", 0.9847, 0.4356, 0.8104], ["Ga", 0.6386, 0.4355, 0.757], ["O", 0.1485, 0.6628, 0.6716], ["O", 0.7137, 0.6749, 0.9146], ["Ga", 0.6485, 0.1639, 0.6379], ["Be", 0.1265, 0.7927, 0.937], ["Ga", 0.5416, 0.7039, 0.6857], ["Be", 0.7234, 0.2004, 0.9441], ["O", 0.3379, 0.1384, 0.9608], ["Ga", 0.8974, 0.893, 0.83], ["N", 0.5007, 0.5157, 0.6216], ["Be", 0.4486, 0.2522, 0.7199], ["O", 0.4758, 0.9929, 0.9628], ["O", 0.8716, 0.0082, 0.6738], ["O", 0.0428, 0.0403, 0.9603], ["O", 0.0853, 0.0248, 0.7697], ["O", 0.1368, 0.5096, 0.7148], ["N", 0.9774, 0.6908, 0.7153], ["N", 0.5802, 0.5967, 0.8655], ["O", 0.1558, 0.864, 0.9656], ["O", 0.0623, 0.8796, 0.8176], ["N", 0.9868, 0.3744, 0.7744], ["O", 0.0387, 0.0259, 0.7179], ["Be", 0.543, 0.4866, 0.6962], ["Ga", 0.4968, 0.3534, 0.6373], ["Ga", 0.1397, 0.8348, 0.6934], ["Ga", 0.0607, 0.1616, 0.7876], ["O", 0.1545, 0.4764, 0.8249], ["O", 0.626, 0.8023, 0.7638], ["Ga", 0.4924, 0.6248, 0.752], ["O", 0.7415, 0.4589, 0.918], ["Ga", 0.3519, 0.413, 0.7868], ["O", 0.8478, 0.672, 0.6226], ["Ga", 0.4061, 0.963, 0.8029], ["Be", 0.1588, 0.1619, 0.7326], ["Ga", 0.3676, 0.8226, 0.8612], ["Be", 0.6962, 0.3227, 0.9023], ["Ga", 0.8275, 0.6042, 0.8005], ["O", 0.6788, 0.1844, 0.9129], ["Ga", 0.8302, 0.4864, 0.6379], ["Ga", 0.8526, 0.6865, 0.6877], ["O", 0.7042, 0.8353, 0.6211], ["O", 0.7862, 0.1309, 0.6213], ["N", 0.634, 0.3404, 0.8729], ["Ga", 0.1079, 0.7497, 0.8323], ["N", 0.4695, 0.133, 0.8212], ["O", 0.452, 0.8041, 0.6903], ["O", 0.4439, 0.3481, 0.6735], ["Be", 0.7869, 0.808, 0.8971], ["Be", 0.2323, 0.3911, 0.8323], ["N", 0.0772, 0.1775, 0.908], ["Be", 0.9448, 0.7043, 0.749], ["O", 0.4838, 0.0209, 0.6208], ["Ga", 0.8505, 0.146, 0.8344], ["Be", 0.0085, 0.8053, 0.6383], ["N", 0.5386, 0.5499, 0.9613], ["N", 0.946, 0.5746, 0.8259]]}, "structure_after_r2scan": {"lattice_angstrom": [[9.567, 5.524, 0.0], [-9.567, 5.524, 0.0], [0.0, 0.0, 48.117]], "sites_fractional": [["Ga", 0.9952, 0.4996, 0.5822], ["Ga", 0.1607, 0.8333, 0.5832], ["Ga", 0.9966, 0.0053, 0.5811], ["Ga", 0.1695, 0.34, 0.5836], ["Ga", 0.3277, 0.6649, 0.5821], ["Ga", 0.3304, 0.1668, 0.5822], ["Ga", 0.4962, 0.5027, 0.5833], ["Ga", 0.6661, 0.8333, 0.5832], ["Ga", 0.4945, 0.0006, 0.583], ["Ga", 0.6597, 0.3334, 0.5835], ["Ga", 0.8325, 0.6681, 0.5829], ["Ga", 0.8257, 0.1642, 0.5835], ["N", 0.1616, 0.6672, 0.5691], ["N", 0.3283, 0.9996, 0.5695], ["N", 0.1665, 0.1709, 0.5695], ["N", 0.3319, 0.5025, 0.5685], ["N", 0.498, 0.8342, 0.571], ["N", 0.4951, 0.3339, 0.5697], ["N", 0.6662, 0.6676, 0.5697], ["N", 0.8281, 0.0011, 0.5691], ["N", 0.662, 0.1676, 0.5698], ["N", 0.8283, 0.4996, 0.5697], ["N", 0.9958, 0.8364, 0.5698], ["N", 0.9965, 0.3314, 0.5712], ["Ga", 0.1662, 0.6669, 0.5289], ["Ga", 0.3326, 0.9999, 0.529], ["Ga", 0.1673, 0.1679, 0.529], ["Ga", 0.3334, 0.5001, 0.5287], ["Ga", 0.5, 0.8335, 0.5296], ["Ga", 0.4996, 0.3337, 0.5292], ["Ga", 0.6667, 0.6667, 0.5292], ["Ga", 0.8322, 0.0001, 0.5288], ["Ga", 0.6662, 0.167, 0.5293], ["Ga", 0.8324, 0.4999, 0.5291], ["Ga", 0.9995, 0.8334, 0.5291], ["Ga", 0.9998, 0.3328, 0.5297], ["N", 0.0, 0.5, 0.5158], ["N", 0.1667, 0.8333, 0.5158], ["N", 0.0, 0.0, 0.5158], ["N", 0.1667, 0.3333, 0.5158], ["N", 0.3333, 0.6667, 0.5158], ["N", 0.3333, 0.1667, 0.5158], ["N", 0.5, 0.5, 0.5158], ["N", 0.6667, 0.8333, 0.5158], ["N", 0.5, 0.0, 0.5158], ["N", 0.6667, 0.3333, 0.5158], ["N", 0.8333, 0.6667, 0.5158], ["N", 0.8333, 0.1667, 0.5158], ["Ga", 0.0, 0.5, 0.4752], ["Ga", 0.1667, 0.8333, 0.4752], ["Ga", 0.0, 0.0, 0.4752], ["Ga", 0.1667, 0.3333, 0.4752], ["Ga", 0.3333, 0.6667, 0.4752], ["Ga", 0.3333, 0.1667, 0.4752], ["Ga", 0.5, 0.5, 0.4752], ["Ga", 0.6667, 0.8333, 0.4752], ["Ga", 0.5, 0.0, 0.4752], ["Ga", 0.6667, 0.3333, 0.4752], ["Ga", 0.8333, 0.6667, 0.4752], ["Ga", 0.8333, 0.1667, 0.4752], ["N", 0.1667, 0.6667, 0.4619], ["N", 0.3333, 1.0, 0.4619], ["N", 0.1667, 0.1667, 0.4619], ["N", 0.3333, 0.5, 0.4619], ["N", 0.5, 0.8333, 0.4619], ["N", 0.5, 0.3333, 0.4619], ["N", 0.6667, 0.6667, 0.4619], ["N", 0.8333, 1.0, 0.4619], ["N", 0.6667, 0.1667, 0.4619], ["N", 0.8333, 0.5, 0.4619], ["N", 0.0, 0.8333, 0.4619], ["N", 1.0, 0.3333, 0.4619], ["Ga", 0.1667, 0.6667, 0.4212], ["Ga", 0.3333, 1.0, 0.4212], ["Ga", 0.1667, 0.1667, 0.4212], ["Ga", 0.3333, 0.5, 0.4212], ["Ga", 0.5, 0.8333, 0.4212], ["Ga", 0.5, 0.3333, 0.4212], ["Ga", 0.6667, 0.6667, 0.4212], ["Ga", 0.8333, 1.0, 0.4212], ["Ga", 0.6667, 0.1667, 0.4212], ["Ga", 0.8333, 0.5, 0.4212], ["Ga", 0.0, 0.8333, 0.4212], ["Ga", 1.0, 0.3333, 0.4212], ["N", 0.0, 0.5, 0.4079], ["N", 0.1667, 0.8333, 0.4079], ["N", 0.0, 0.0, 0.4079], ["N", 0.1667, 0.3333, 0.4079], ["N", 0.3333, 0.6667, 0.4079], ["N", 0.3333, 0.1667, 0.4079], ["N", 0.5, 0.5, 0.4079], ["N", 0.6667, 0.8333, 0.4079], ["N", 0.5, 0.0, 0.4079], ["N", 0.6667, 0.3333, 0.4079], ["N", 0.8333, 0.6667, 0.4079], ["N", 0.8333, 0.1667, 0.4079], ["Ga", 0.0, 0.5, 0.3672], ["Ga", 0.1667, 0.8333, 0.3672], ["Ga", 0.0, 0.0, 0.3672], ["Ga", 0.1667, 0.3333, 0.3672], ["Ga", 0.3333, 0.6667, 0.3672], ["Ga", 0.3333, 0.1667, 0.3672], ["Ga", 0.5, 0.5, 0.3672], ["Ga", 0.6667, 0.8333, 0.3672], ["Ga", 0.5, 0.0, 0.3672], ["Ga", 0.6667, 0.3333, 0.3672], ["Ga", 0.8333, 0.6667, 0.3672], ["Ga", 0.8333, 0.1667, 0.3672], ["N", 0.1667, 0.6667, 0.3539], ["N", 0.3333, 1.0, 0.3539], ["N", 0.1667, 0.1667, 0.3539], ["N", 0.3333, 0.5, 0.3539], ["N", 0.5, 0.8333, 0.3539], ["N", 0.5, 0.3333, 0.3539], ["N", 0.6667, 0.6667, 0.3539], ["N", 0.8333, 1.0, 0.3539], ["N", 0.6667, 0.1667, 0.3539], ["N", 0.8333, 0.5, 0.3539], ["N", 0.0, 0.8333, 0.3539], ["N", 1.0, 0.3333, 0.3539], ["H", 0.3333, 1.0, 0.3327], ["H", 0.1667, 0.1667, 0.3327], ["H", 0.3333, 0.5, 0.3327], ["H", 0.5, 0.8333, 0.3327], ["H", 0.6667, 0.6667, 0.3327], ["H", 0.6667, 0.1667, 0.3327], ["H", 0.8333, 0.5, 0.3327], ["H", 0.0, 0.8333, 0.3327], ["H", 1.0, 0.3333, 0.3327], ["Ga", 0.0029, 0.4986, 0.0057], ["Ga", 0.1689, 0.8364, 0.0021], ["Ga", 0.0025, 0.0004, 0.9992], ["Ga", 0.1756, 0.337, 0.0005], ["Ga", 0.3437, 0.6643, 0.9962], ["Ga", 0.3343, 0.1645, 1.0], ["Ga", 0.5116, 0.5022, 0.9987], ["Ga", 0.6755, 0.8377, 0.0011], ["Ga", 0.5002, 0.9945, 0.0014], ["Ga", 0.6629, 0.3205, 0.9993], ["Ga", 0.8352, 0.6664, 0.9985], ["Ga", 0.8339, 0.1655, 0.9971], ["N", 0.1735, 0.6666, 0.0117], ["N", 0.3363, 0.0006, 0.015], ["N", 0.1697, 0.1671, 0.0132], ["N", 0.341, 0.5012, 0.0131], ["N", 0.5026, 0.8297, 0.0134], ["N", 0.5026, 0.3316, 0.0128], ["N", 0.6738, 0.6695, 0.014], ["N", 0.8402, 0.0045, 0.013], ["N", 0.67, 0.1602, 0.0143], ["N", 0.832, 0.4938, 0.0122], ["N", 0.9977, 0.8323, 0.0139], ["N", 0.0044, 0.3321, 0.013], ["Ga", 0.17, 0.6683, 0.0538], ["Ga", 0.3345, 0.0011, 0.0545], ["Ga", 0.1672, 0.1663, 0.0537], ["Ga", 0.3351, 0.501, 0.0532], ["Ga", 0.5001, 0.8326, 0.0536], ["Ga", 0.5, 0.3334, 0.0533], ["Ga", 0.6674, 0.667, 0.0537], ["Ga", 0.8343, 0.0009, 0.0535], ["Ga", 0.6674, 0.1656, 0.0539], ["Ga", 0.8311, 0.4993, 0.0538], ["Ga", 0.9983, 0.8333, 0.0538], ["Ga", 1.0, 0.3309, 0.0541], ["N", 0.0, 0.5, 0.0673], ["N", 0.1667, 0.8333, 0.0673], ["N", 0.0, 0.0, 0.0673], ["N", 0.1667, 0.3333, 0.0673], ["N", 0.3333, 0.6667, 0.0673], ["N", 0.3333, 0.1667, 0.0673], ["N", 0.5, 0.5, 0.0673], ["N", 0.6667, 0.8333, 0.0673], ["N", 0.5, 0.0, 0.0673], ["N", 0.6667, 0.3333, 0.0673], ["N", 0.8333, 0.6667, 0.0673], ["N", 0.8333, 0.1667, 0.0673], ["Ga", 0.0, 0.5, 0.108], ["Ga", 0.1667, 0.8333, 0.108], ["Ga", 0.0, 0.0, 0.108], ["Ga", 0.1667, 0.3333, 0.108], ["Ga", 0.3333, 0.6667, 0.108], ["Ga", 0.3333, 0.1667, 0.108], ["Ga", 0.5, 0.5, 0.108], ["Ga", 0.6667, 0.8333, 0.108], ["Ga", 0.5, 0.0, 0.108], ["Ga", 0.6667, 0.3333, 0.108], ["Ga", 0.8333, 0.6667, 0.108], ["Ga", 0.8333, 0.1667, 0.108], ["N", 0.1667, 0.6667, 0.1213], ["N", 0.3333, 1.0, 0.1213], ["N", 0.1667, 0.1667, 0.1213], ["N", 0.3333, 0.5, 0.1213], ["N", 0.5, 0.8333, 0.1213], ["N", 0.5, 0.3333, 0.1213], ["N", 0.6667, 0.6667, 0.1213], ["N", 0.8333, 1.0, 0.1213], ["N", 0.6667, 0.1667, 0.1213], ["N", 0.8333, 0.5, 0.1213], ["N", 0.0, 0.8333, 0.1213], ["N", 1.0, 0.3333, 0.1213], ["Ga", 0.1667, 0.6667, 0.1619], ["Ga", 0.3333, 1.0, 0.1619], ["Ga", 0.1667, 0.1667, 0.1619], ["Ga", 0.3333, 0.5, 0.1619], ["Ga", 0.5, 0.8333, 0.1619], ["Ga", 0.5, 0.3333, 0.1619], ["Ga", 0.6667, 0.6667, 0.1619], ["Ga", 0.8333, 1.0, 0.1619], ["Ga", 0.6667, 0.1667, 0.1619], ["Ga", 0.8333, 0.5, 0.1619], ["Ga", 0.0, 0.8333, 0.1619], ["Ga", 1.0, 0.3333, 0.1619], ["N", 0.0, 0.5, 0.1752], ["N", 0.1667, 0.8333, 0.1752], ["N", 0.0, 0.0, 0.1752], ["N", 0.1667, 0.3333, 0.1752], ["N", 0.3333, 0.6667, 0.1752], ["N", 0.3333, 0.1667, 0.1752], ["N", 0.5, 0.5, 0.1752], ["N", 0.6667, 0.8333, 0.1752], ["N", 0.5, 0.0, 0.1752], ["N", 0.6667, 0.3333, 0.1752], ["N", 0.8333, 0.6667, 0.1752], ["N", 0.8333, 0.1667, 0.1752], ["Ga", 0.0, 0.5, 0.2159], ["Ga", 0.1667, 0.8333, 0.2159], ["Ga", 0.0, 0.0, 0.2159], ["Ga", 0.1667, 0.3333, 0.2159], ["Ga", 0.3333, 0.6667, 0.2159], ["Ga", 0.3333, 0.1667, 0.2159], ["Ga", 0.5, 0.5, 0.2159], ["Ga", 0.6667, 0.8333, 0.2159], ["Ga", 0.5, 0.0, 0.2159], ["Ga", 0.6667, 0.3333, 0.2159], ["Ga", 0.8333, 0.6667, 0.2159], ["Ga", 0.8333, 0.1667, 0.2159], ["N", 0.1667, 0.6667, 0.2292], ["N", 0.3333, 1.0, 0.2292], ["N", 0.1667, 0.1667, 0.2292], ["N", 0.3333, 0.5, 0.2292], ["N", 0.5, 0.8333, 0.2292], ["N", 0.5, 0.3333, 0.2292], ["N", 0.6667, 0.6667, 0.2292], ["N", 0.8333, 1.0, 0.2292], ["N", 0.6667, 0.1667, 0.2292], ["N", 0.8333, 0.5, 0.2292], ["N", 0.0, 0.8333, 0.2292], ["N", 1.0, 0.3333, 0.2292], ["H", 0.3333, 1.0, 0.2504], ["H", 0.1667, 0.1667, 0.2504], ["H", 0.3333, 0.5, 0.2504], ["H", 0.5, 0.8333, 0.2504], ["H", 0.6667, 0.6667, 0.2504], ["H", 0.6667, 0.1667, 0.2504], ["H", 0.8333, 0.5, 0.2504], ["H", 0.0, 0.8333, 0.2504], ["H", 1.0, 0.3333, 0.2504], ["O", 0.0969, 0.9341, 0.9226], ["Ga", 0.665, 0.6616, 0.6379], ["Ga", 0.6243, 0.191, 0.8053], ["O", 0.6227, 0.2512, 0.7673], ["Ga", 0.7533, 0.4214, 0.847], ["Be", 0.869, 0.5687, 0.9385], ["O", 0.3234, 0.1654, 0.6229], ["O", 0.1502, 0.1464, 0.6718], ["O", 0.0189, 0.6346, 0.9301], ["Ga", 0.9576, 0.517, 0.7048], ["N", 0.2926, 0.5588, 0.7695], ["Ga", 0.0387, 0.3001, 0.8853], ["O", 0.4925, 0.9973, 0.8743], ["N", 0.9937, 0.8426, 0.6697], ["O", 0.4905, 0.1467, 0.7198], ["Be", 0.3344, 0.5164, 0.6352], ["N", 0.6559, 0.6389, 0.6766], ["Be", 0.6817, 0.5683, 0.9422], ["Be", 0.2865, 0.2357, 0.6873], ["Ga", 0.0158, 0.2077, 0.9455], ["N", 0.1512, 0.8273, 0.6227], ["Be", 0.5059, 0.092, 0.7514], ["N", 0.8955, 0.0556, 0.8134], ["N", 0.3852, 0.4291, 0.9068], ["Ga", 0.3571, 0.4752, 0.9432], ["O", 0.3098, 0.6598, 0.8792], ["Be", 0.1703, 0.0045, 0.9534], ["O", 0.3842, 0.5335, 0.8204], ["O", 0.6239, 0.1491, 0.675], ["O", 0.3488, 0.5571, 0.6667], ["Be", 0.9953, 0.9923, 0.927], ["Be", 0.0719, 0.9041, 0.7868], ["Ga", 0.2849, 0.6246, 0.8063], ["O", 0.5507, 0.9839, 0.7397], ["O", 0.5792, 0.0025, 0.7936], ["O", 0.2547, 0.8519, 0.7226], ["Be", 0.2258, 0.8761, 0.753], ["Be", 0.9954, 0.9983, 0.6852], ["N", 0.3151, 0.1245, 0.8835], ["O", 0.1929, 0.2781, 0.8078], ["O", 0.0299, 0.4504, 0.8946], ["O", 0.8223, 0.6396, 0.9613], ["O", 0.8246, 0.3434, 0.7211], ["Ga", 0.4137, 0.8317, 0.9383], ["Be", 0.5895, 0.0358, 0.9009], ["Ga", 0.1582, 0.6624, 0.6351], ["N", 0.2879, 0.786, 0.822], ["O", 0.581, 0.3976, 0.7181], ["N", 0.6506, 0.3317, 0.6236], ["Be", 0.5465, 0.688, 0.9577], ["O", 0.8717, 0.1408, 0.8725], ["Ga", 0.2598, 0.618, 0.6917], ["O", 0.3142, 0.9665, 0.676], ["O", 0.5879, 0.9182, 0.9191], ["N", 0.3854, 0.6658, 0.9569], ["O", 0.3526, 0.9979, 0.768], ["O", 0.6745, 0.8334, 0.9625], ["N", 0.8156, 0.5372, 0.7652], ["Ga", 0.1594, 0.1817, 0.6361], ["Be", 0.8962, 0.0237, 0.8868], ["O", 0.4686, 0.5666, 0.7156], ["O", 0.1175, 0.2567, 0.7517], ["Ga", 0.6724, 0.3002, 0.6984], ["O", 0.2053, 0.3536, 0.6218], ["Ga", 0.2548, 0.2423, 0.8955], ["Ga", 0.3119, 0.9829, 0.6395], ["N", 0.7488, 0.7332, 0.8073], ["Be", 0.4664, 0.1237, 0.9577], ["O", 0.2942, 0.63, 0.6196], ["N", 0.8412, 0.1753, 0.9579], ["N", 0.5028, 0.4841, 0.7711], ["O", 0.9871, 0.5126, 0.6208], ["Ga", 0.1217, 0.4297, 0.752], ["Ga", 0.4377, 0.9584, 0.7075], ["O", 0.081, 0.7967, 0.7674], ["Ga", 0.8248, 0.3697, 0.759], ["O", 0.8619, 0.8868, 0.8687], ["O", 0.1605, 0.7916, 0.8699], ["Ga", 0.1419, 0.6375, 0.9011], ["Be", 0.7361, 0.7811, 0.7749], ["Be", 0.9636, 0.9346, 0.7449], ["O", 0.6196, 0.2432, 0.9642], ["Ga", 0.231, 0.9468, 0.8969], ["O", 0.2916, 0.2248, 0.7187], ["Ga", 0.5831, 0.5909, 0.8269], ["N", 0.2644, 0.8208, 0.9187], ["O", 0.1827, 0.3507, 0.9616], ["Be", 0.7135, 0.926, 0.9356], ["Ga", 0.5846, 0.4974, 0.8905], ["O", 0.9984, 0.0436, 0.6188], ["O", 0.8413, 0.7901, 0.7521], ["O", 0.2046, 0.3502, 0.8637], ["O", 0.8354, 0.9329, 0.9163], ["Ga", 0.8301, 0.0028, 0.6395], ["Ga", 0.471, 0.1701, 0.8616], ["Be", 0.5863, 0.9281, 0.7658], ["Ga", 0.3736, 0.5362, 0.8753], ["N", 0.7897, 0.2834, 0.8275], ["N", 0.8099, 0.4789, 0.6767], ["O", 0.648, 0.4572, 0.8204], ["Ga", 0.9659, 0.4337, 0.8117], ["Ga", 0.6232, 0.4341, 0.7584], ["O", 0.1383, 0.6587, 0.6725], ["O", 0.7024, 0.6558, 0.9126], ["Ga", 0.6439, 0.1617, 0.6386], ["Be", 0.1235, 0.7882, 0.9383], ["Ga", 0.5254, 0.6938, 0.6868], ["Be", 0.7178, 0.2034, 0.9456], ["O", 0.3288, 0.1324, 0.9612], ["Ga", 0.8825, 0.8911, 0.8293], ["N", 0.4946, 0.5121, 0.6225], ["Be", 0.4369, 0.2482, 0.7209], ["O", 0.4645, 0.9824, 0.9635], ["O", 0.8613, 0.0029, 0.6746], ["O", 0.0355, 0.0418, 0.9607], ["O", 0.0573, 0.0171, 0.7708], ["O", 0.1187, 0.5004, 0.7154], ["N", 0.9637, 0.6832, 0.7165], ["N", 0.5579, 0.6071, 0.864], ["O", 0.1467, 0.8627, 0.9663], ["O", 0.0504, 0.8815, 0.8188], ["N", 0.9677, 0.3619, 0.7763], ["O", 0.0272, 0.0163, 0.718], ["Be", 0.5307, 0.4805, 0.6977], ["Ga", 0.4908, 0.3498, 0.6382], ["Ga", 0.1261, 0.8262, 0.6946], ["Ga", 0.0345, 0.1594, 0.7868], ["O", 0.1358, 0.4763, 0.8262], ["O", 0.6079, 0.7976, 0.7649], ["Ga", 0.4742, 0.6203, 0.7527], ["O", 0.7301, 0.4515, 0.9273], ["Ga", 0.3327, 0.4102, 0.787], ["O", 0.8415, 0.6689, 0.6231], ["Ga", 0.3906, 0.9647, 0.8042], ["Be", 0.1422, 0.1574, 0.7319], ["Ga", 0.354, 0.8244, 0.8613], ["Be", 0.6816, 0.3289, 0.9071], ["Ga", 0.8116, 0.6003, 0.8019], ["O", 0.6622, 0.1833, 0.9149], ["Ga", 0.8233, 0.4816, 0.6392], ["Ga", 0.8404, 0.6794, 0.6885], ["O", 0.6983, 0.8321, 0.6216], ["O", 0.7823, 0.129, 0.6218], ["N", 0.6261, 0.3522, 0.8769], ["Ga", 0.0941, 0.75, 0.8332], ["N", 0.4576, 0.1321, 0.8239], ["O", 0.434, 0.7907, 0.6937], ["O", 0.4348, 0.3403, 0.6743], ["Be", 0.7775, 0.7931, 0.8961], ["Be", 0.207, 0.3842, 0.8318], ["N", 0.064, 0.1694, 0.9092], ["Be", 0.9273, 0.6982, 0.7499], ["O", 0.4792, 0.0177, 0.6214], ["Ga", 0.8318, 0.1432, 0.8355], ["Be", 0.0011, 0.7999, 0.639], ["N", 0.5344, 0.5343, 0.9603], ["N", 0.931, 0.5747, 0.8278]]}, "definitions": "The barrier for holes is the channel's valence edge less the insulator's, and that for electrons is the insulator's conduction edge less the channel's. By our own rule, the glass's valence edge passes over one filled level for every 20 anions, which in oxides usually puts it 0.2 to 0.7 eV under the highest, and with nitrogen can put it further. Its conduction edge passes over up to as many empty levels that are spread over fewer than ten atoms.", "run_times": ["r²SCAN and HSE06 on the channel's crystal (4 atoms): 11 s on 16 vCPUs (Intel Xeon).", "melt, quench and vibrations of the glass with PET-MAD, 6 runs (139 atoms): 2,991 to 3,067 s each on 4 vCPUs (AMD EPYC).", "r²SCAN relaxation of the glass in the DFT code, 6 runs (139 atoms): 211 to 377 s each on 16 vCPUs (AMD EPYC, Intel Xeon).", "levels of the glass in the DFT code, once with HSE06 and twice with dielectric-dependent PBE0, 6 runs (139 atoms): 405 to 695 s each on 16 vCPUs (AMD EPYC, Intel Xeon).", "melt and quench of the insulator on the channel with PET-MAD, 10 runs (325 atoms): 793 to 2,318 s each on 16 vCPUs (AMD EPYC, Intel Xeon).", "r²SCAN relaxation of the stack in the DFT code, 10 runs (415 atoms): 409 to 897 s each on 16 vCPUs (AMD EPYC, Intel Xeon)."]}